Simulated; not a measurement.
{"formula": "LaIrGeP", "space_group": "P4/nmm", "property": "optical response and colour of a metal", "method": {"name": "r²SCAN", "program": "dft", "known_error": "In our tests on 21 metals, its reflectance near 633 nm missed the measured one by 4 percentage points in the median, but by 19 to 28 in copper, TiN and AuAl₂, and in an earlier test by 38 in VN."}, "notes": ["The spectrum is that of independent particles, without local fields or spin–orbit coupling. The free electrons' damping isn't calculated, but taken as 0.1 eV. The transitions between bands are smeared by 0.1 eV, and their lifetimes, which would smooth peaks and dips, are left out.", "A reflectance is a flat surface's at normal incidence, and the colour is that of its mirror reflection in daylight. They and ε are means over polarisations. The film is free-standing and has that mean ε, and the sunlight is AM1.5G. The sphere is far smaller than the wavelength, and a value for a range is a mean over photon energy. The dip is the lowest clear local minimum from 390 to 750 nm, and its place is only rough.", "r²SCAN misplaces the f levels of La, so the transitions from or to them are unreliable.", "The lowest plasmon is taken as the first energy at which ε₁ rises through zero with an ε₂ under 2, or under 5 if that zero is sharp. The strongest peak of energy loss can lie far higher."], "structure": {"origin_choice": 2, "cell": {"a": 4.19, "c": 9.531}, "sites": [["La", "2c", 0.25, 0.25, 0.3057], ["Ir", "2a", 0.75, 0.25, 0], ["Ge", "2c", 0.25, 0.25, 0.8674], ["P", "2c", 0.25, 0.25, 0.6254]], "relaxed_in": "r²SCAN", "starting_structure": "a calculated one from the Alexandria database"}, "values": {"unscreened_plasma_energy_of_free_electrons_eV": 3.04, "least_unscreened_plasma_energy_over_polarisations_eV": 2.92, "polarisation_of_plasmon_and_onset": "none, as they are those of the mean ε", "lowest_plasmon_eV": 0.7, "interband_onset_eV": null, "width_of_clear_window_above_plasmon_eV": 0.0, "reflectance_percent": {"450 nm": 44, "550 nm": 43, "633 nm": 39, "650 nm": 39}, "permittivity_at_633_nm": {"ε1": 15, "ε2": 9.6}, "dip_in_reflectance": {"wavelength_nm": 410, "reflectance_percent": 39}, "interband_ε2": {"0.5 eV": 1.2, "0.75 eV": 1.6, "1 eV": 4.9, "1.25 eV": 8.2, "1.5 eV": 8.9, "2 eV": 10, "3 eV": 12, "5 eV": 10}, "colour_CIELAB": {"L*": 71, "a*": -3, "b*": -1, "C*": 3}, "sunlight_absorbed_by_an_opaque_piece_percent": 60, "daylight_through_a_10_nm_film_percent": 29, "width_of_hyperbolic_range_eV": 0.0, "absorption_of_a_small_sphere_in_water_um2_per_um3": {"400 to 700 nm": 9.6, "700 to 1350 nm": 3.8}, "mean_interband_ε2_from_800_to_2500_nm": 5.1}, "ground_state": {"method": "r²SCAN", "program": "dft", "energy_above_hull_meV_per_atom": 50, "magnetic_order": "none"}, "notes_on_the_results": {"notes": ["The free electrons' plasma energy is 3.04 eV (3.1 across c and 2.9 along c). With the transitions between bands, the lowest plasmon lies at 0.70 eV, where the mean ε₁ rises through zero and ε₂, with the free electrons' part, is 4.0. With such a loss a zero counts only if its width is under a fifth of its energy, and this one's width is 0.13 eV, which depends on the assumed damping. By axis, the lowest plasmons are: 0.72 eV across c and none under 8 eV (a zero at 0.66 eV is too damped) along c.", "Up to 8 eV, the mean ε₂ of the transitions between bands has local peaks of 17 at 2.6 eV and 14 at 3.6 eV. It is already over 1 at 0.3 eV, the lowest energy that is looked at, so no onset is given. It is over 1 at the plasmon, so no clear window, in which it would stay under 1, opens there.", "At 633 nm, depending on the polarisation, it reflects 37% across c and 44% along c, a contrast of 7 points.", "Between 0.5 and 5 eV, a small sphere of it in water absorbs with its most prominent peak at 0.67 eV, where its cross-section for each volume is 15 μm² per μm³ and ε is −3.0 + 3.9i for the polarisation that absorbs most. By 5 eV that cross-section has risen further, to 39. The sphere's plasmon needs ε₁ near −3.5 and a small ε₂.", "From 6.02 eV to 6.29 eV, ε₁ is negative for one polarisation and positive for another, and that is the widest of several such stretches. But to count as hyperbolic it has to be larger in size than ε₂ in both, and no such range is 0.05 eV wide. Within that stretch it comes nearest at 6.20 eV, where ε is 0.41 + 9.3i across c and −2.6 + 9.5i along c."]}, "run_times": {"this_property": ["r²SCAN single point with independent-particle optics (8 atoms, 384 k-points, 192-point k-mesh for the optics, 131 bands, k·p interpolation between the k-points): 58 s on 4 vCPUs (AMD EPYC)."]}}